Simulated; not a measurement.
{"formula": "BiVO4", "space_group": "Pbcn", "property": "point defect", "of": {"defect": "interstitial V"}, "method": {"name": "DD-RSH-CAM supercell at one k-point, with the atoms held where r²SCAN left them after a search in PBEsol, and corrected for its size", "program": "Our DFT code for the hybrid's energies, with VASP 6.6.1 for the search and the defect's orbitals, our DFT code for the band gap and the permittivities, and pydefect 0.10.1 for the correction", "known_error": "This sort of defect wasn't checked systematically, but donors' levels deeper than 0.1 eV were 0.4 eV from measured ones on average, and anion vacancies' 0.2 eV. Those checks against measurement, and any on this hybrid's levels in the notes, took its energies from VASP, and weren't repeated with our DFT code's, which are used here."}, "notes": ["Only its likeliest places were calculated, so a lower one may have been missed. Only the nearest neighbours are listed, so longer bonds may be left out.", "The remaining notes are on the crystal's structure and ground state.", "A real form can lie above another if it is made at high pressure or temperature. DFT can also misrank two forms, as r²SCAN puts rutile above anatase, and hcp Co above bcc.", "With spin–orbit coupling a gap in r²SCAN is usually too narrow, so it needn't be nearer the real one than the gap without."], "caution": "Some of these results are doubtful; see the notes after them.", "values": {"host_band_gap_eV": 4.51, "stable_charges": [5, 4, 3, 1, 0], "further_charges_may_be_stable": true, "transition_levels": [{"charges": "+5/+4", "above_valence_band_eV": 0.81, "below_conduction_band_eV": 3.7}, {"charges": "+4/+3", "above_valence_band_eV": 1.88, "below_conduction_band_eV": 2.63}, {"charges": "+3/+1", "above_valence_band_eV": 2.5, "below_conduction_band_eV": 2.01}, {"charges": "+1/0", "above_valence_band_eV": null, "below_conduction_band_eV": null}]}, "structure": {"cell": {"a": 5.023, "b": 11.979, "c": 5.307}, "sites": [["Bi", "4c", 0, 0.1148, 0.25], ["V", "4c", 0, 0.3935, 0.25], ["O", "8d", 0.1467, 0.3076, 0.0436], ["O", "8d", 0.2442, 0.0343, 0.9154]], "relaxed_in": "r²SCAN", "starting_structure": "a measured one from the Crystallography Open Database"}, "ground_state": {"method": "r²SCAN", "program": "our DFT code", "energy_above_hull_meV_per_atom": 8, "magnetic_order": "none"}, "notes_on_the_results": {"notes": ["Charges from +5 to +1 were calculated, in a supercell of 96 atoms whose images lie 10.6 Å apart. There, at one mean-value k-point, away from Γ, VASP relaxed 27 defect structures with PBEsol, and then, with r²SCAN, the best at each charge that the defect held. A relaxation stops, often at its first step in the second functional, once it is predicted to gain under 4 meV more in the first or 8 meV in the second, and that gain is counted. One that runs out of steps may have up to 50 meV left. The size correction (after Kumagai and Oba) uses a static permittivity taken as 34 to 189 by axis. In our DFT code's perturbation theory with r²SCAN a polar vibration is too near zero in frequency to fix the permittivity, and that vibration is taken as real and very soft.", "VASP then ran DD-RSH-CAM on five of the defect's structures and on the perfect cell, with the atoms held. Those are the states that were stable in r²SCAN or might become so, with any other spin that lay lowest in PBEsol but that neither of the two could hold, and the hybrid hasn't tested any other charge. The valence-band top is the perfect cell's highest level, moved by r²SCAN's step from its k-point to the true top, and the gap of 4.5 eV is DD-RSH-CAM's by our DFT code. These values leave out spin–orbit coupling, which narrows the ground state's gap by 0.16 eV. DD-RSH-CAM's share of exact exchange falls from 100% at short range to 18% at long range, which is the inverse of the crystal's electronic permittivity, and is half way between at 0.4 Å. Where a band edge is made of d levels whose shell isn't full, DD-RSH-CAM's gap can be far too wide: by 1 to 3 eV in the monoxides from MnO to NiO (Liu et al., 2020, J. Phys.: Condens. Matter 32, 015502). In our tests it is 0.7 eV too wide in TiO₂, whose shell is empty, and in LiCoO₂, whose cobalt has no moment, it is 6.5 eV where HSE06 gives 4.2. Our DFT code then ran each of VASP's DD-RSH-CAM supercells again, with its own PAW files, starting from VASP's spins, and sought no other spin. The hybrid's energies and forces, the potentials for its size corrections and the perfect cell's levels are all our DFT code's. VASP's runs give only the shapes and heights of the defect's orbitals, which decide whether a state counts, and the atoms' shares of the spin.", "As the Fermi level rises through the gap, the defect's charge goes from +5 to +4, then +3, then +1, then 0. (+5/+4) lies 0.81 eV above the valence-band top and 3.70 eV below the conduction-band bottom. (+4/+3) lies 1.88 eV above the valence-band top and 2.63 eV below the conduction-band bottom. (+3/+1) lies 2.50 eV above the valence-band top and 2.01 eV below the conduction-band bottom. It takes more than one electron at once (negative U), and there the charge +2 lies 1.08 eV higher. (+1/0) isn't settled: at a charge of 0, a further electron may well be held like the one before it, but this method can't show by how much. It isn't known whether the defect can turn negative.", "Counting from the valence-band top, the study from r²SCAN's energies, in HSE06's gap of 3.7 eV, has (+5/+4) at 1.56 eV; (+4/+3) at 2.05 eV; (+3/+2) at 2.57 eV; (+2/+1) at 2.90 eV; (+1/0) not settled. That puts (+5/+4) 2.17 eV, (+4/+3) 1.68 eV, (+3/+2) 1.16 eV and (+2/+1) 0.83 eV below HSE06's conduction-band bottom. That study's figures are by VASP.", "At a charge of +3, with two unpaired electrons and 96% of the atoms' spin on one V, it has 6 O at 1.91 to 2.08 Å. At a charge of +4, with one unpaired electron and 89% of the atoms' spin on one V, it has 6 O at 1.86 to 2.01 Å. At a charge of +1, with four unpaired electrons and 94% of the atoms' spin on three V, it has 6 O at 2.01 to 2.09 Å. At a charge of +5, it has 6 O at 1.86 to 1.90 Å.", "At a charge of +1, DD-RSH-CAM leaves a force of 3.3 eV/Å, net of any in the perfect cell, on an atom, so that state might gain up to some tenths of an eV by relaxing.", "Where V has a partly filled d or f shell, its levels are less sure, since its structures and spins come from semilocal functionals, and a hybrid too can misplace such a shell. At a charge of +5 the correction for the cell's size is 0.3 eV. It takes the charge as a point, and hasn't been tested here at so high a charge, so what rests on that state is less sure than usual.", "The remaining notes are on the crystal's structure and ground state.", "The crystal lies 8 meV per atom above another structure of this formula, one from the Materials Project in space group I4_1/a.", "Without spin–orbit coupling, a wide gap in r²SCAN of an oxide of Bi is typically within about 10% of the measured edge of absorption."]}, "run_times": {"this_property": ["Our DFT code, r²SCAN DFPT permittivity and Born charges with their ground state (24 atoms, 48 k-points, further k-points of its own for the field's response): 24 s on 16 vCPUs (AMD EPYC).", "Our DFT code, RPA@r²SCAN dielectric matrix at one q-point with its ground state (24 atoms, 4 k-points, 1,332 empty bands, 150 eV screening cutoff): 63 s on 16 vCPUs (AMD EPYC).", "Our DFT code, DD-RSH-CAM single point (24 atoms, 36 k-points): 2.3 min on 16 vCPUs (AMD EPYC).", "Our DFT code, DD-RSH-CAM's screened stand-in single point with band energies (24 atoms, 36 k-points, bands at 6 k-points): 5.9 min on 16 vCPUs (Intel Xeon).", "Our DFT code, r²SCAN single point (24 atoms, 32 k-points): 13 s on 4 vCPUs (Intel Xeon 6975P-C).", "Our DFT code, HSE06 single point with band energies (24 atoms, 36 k-points, bands at 6 k-points): 3.5 min on 16 vCPUs (AMD EPYC).", "Our DFT code, r²SCAN single point with band energies (24 atoms, 64 k-points, bands at 4 k-points): 14 s on 4 vCPUs (AMD EPYC 9R45).", "Our DFT code, r²SCAN DFPT Γ-point phonons, permittivity and Born charges with their ground state (24 atoms, 48 k-points, further k-points of its own for the field's response): 6.5 min on 16 vCPUs (Intel Xeon).", "Our DFT code, r²SCAN DFPT Γ-point phonons with their ground state (24 atoms, 192 k-points): 4.4 min on 16 vCPUs (Intel Xeon).", "pydefect, finite-size charge corrections, 42 runs: 2 to 5 s each on 4 vCPUs, summing to 2.0 min.", "Our DFT code, DD-RSH-CAM single point of a supercell, 6 runs (1 k-point): from 16 min (97 atoms) to 71 min (97 atoms, spin-polarised) on 4 vCPUs (Intel Xeon), summing to 4.5 h.", "Its runs, timed or not, include those on the perfect crystal, and the semilocal search for the defect's structures."]}}